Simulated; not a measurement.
{"formula": "Rh2NiAl", "space_group": "P4/mmm", "property": "magnetocrystalline anisotropy and orbital moments", "method": {"name": "r²SCAN with spin–orbit coupling, in the projected form, by second variation, summed by tetrahedra", "program": "dft", "known_error": "On 20 ferromagnetic metals in our tests, given their measured structures and orders, it had the measured easy direction for 16 and the anisotropy constant within a factor of two for 10, but another order can reverse its sign. r²SCAN has no unique form for spins that can tilt. On 60 random magnets with small cells, in the DFT code but with smearing, older PAW data and coarser k-meshes, the spin–orbit part in its multicollinear form, which we trust less, differed from the projected form's by a median of 21%, and had the other sign for 6. In the projected form, second variation came within 10% of self-consistent runs for 56 of the 58 of those that had both."}, "notes": ["In the calculated order, spins are opposed in all of the Ni–Ni pairs at 2.98 Å and in none at 4.14 Å. The real crystal's pattern can be another.", "The anisotropy is for 0 K, and includes the dipolar energy. We haven't tested the orbital moments against measurements.", "The remaining notes are on the crystal's structure and ground state.", "r²SCAN can give a metal moments that are too large, or that the real one lacks, and can choose the wrong order."], "values": {"anisotropy_constant_MJ_per_m3": -0.28, "anisotropy_energy_meV_per_magnetic_atom": -0.089, "easy_plane_at_right_angles_to": "c", "direction_is_clear_of_the_k_point_error": true, "orbital_moments_μB": {"spins along c": {"Ni": 0.068}, "spins along a": {"Ni": 0.083}}}, "structure": {"cell": {"a": 4.143, "c": 2.977}, "sites": [["Rh", "2e", 0, 0.5, 0.5], ["Ni", "1a", 0, 0, 0], ["Al", "1c", 0.5, 0.5, 0]], "relaxed_in": "r²SCAN", "starting_structure": "a calculated one from the Open Quantum Materials Database"}, "ground_state": {"method": "r²SCAN", "program": "dft", "energy_above_hull_meV_per_atom": 24, "magnetic_order": "antiferromagnetic"}, "notes_on_the_results": {"notes": ["Spin–orbit coupling is added to the collinear state by second variation. In r²SCAN the spin moments within atomic spheres are Ni ±1.02 μB.", "The spins lie in the plane at right angles to c. Along c they cost 0.089 meV per magnetic atom more, so K = −0.278 MJ/m³, to within about 0.085 from the k-points and how they are summed.", "In meV per magnetic atom, the energy along a less that along c is made of −0.057 from spin–orbit coupling in second variation with smearing, −0.025 from removing the smearing and −0.006 from the dipolar fields between the atoms (without a sample's shape). Half the change in each element's spin–orbit energy is Rh −0.053, Ni −0.002, Al +0.000. That splits what two elements cause together equally between them, and would add up to the first part if second order were exact.", "Orbital moments are means over a site's atoms, projected on orthogonalised (Löwdin) atomic orbitals, in second variation, and positive where parallel to the atom's spin.", "The dipolar part is summed over the spin density of the run without spin–orbit coupling. It leaves out each atom's field on itself, taking an atom to be all the points that lie nearest to it.", "In its projected form, r²SCAN sees the spin density only along the direction that is being tested, so a tilt of the spins away from that direction has no exchange field.", "The finest k-mesh has 4,536 points. The directions' energies are summed on it by tetrahedra, which have no smearing but converge more slowly with the k-mesh. The density, the spin and orbital moments and the elements' shares have a Gaussian smearing of 0.1 eV. The PAW data and the cutoff, of 528 eV, are the defaults of the DFT code."]}, "run_times": {"this_property": ["r²SCAN single point (8 atoms, 567 k-points, spin-polarised): 21 s on 4 vCPUs (Intel Xeon).", "NumPy and SciPy, dipolar sum over the spin density: 3 s on 4 vCPUs (Intel Xeon).", "r²SCAN single point with force-theorem magnetic anisotropy, continued from the converged state (8 atoms, 567 k-points, 4,536-point k-mesh for the non-self-consistent bands, spin-polarised): 3.4 min on 4 vCPUs (Intel Xeon).", "Together these used 15 vCPU-minutes."]}}